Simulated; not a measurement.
{"formula": "Sr2MnPt4Ga3", "space_group": "P-4m2", "property": "magnetic moments under pressure", "method": {"name": "r²SCAN, from cells of slightly less and more volume with the shape and atoms relaxed, at 0 K", "program": "dft", "known_error": "In our tests of r²SCAN on three strongly magnetic metals, the net moment's fall with pressure was within 12% of the measured one in two of them, but three times too small in YFe₂, and in 29 crystals whose d ln m/d ln V was 1 or more, another meta-GGA found no magnetic order in half, and typically differed by a factor of two in the rest."}, "notes": ["The values leave out spin–orbit coupling.", "The remaining notes are on the crystal's structure and ground state.", "r²SCAN can give a metal moments that are too large, or that the real one lacks, and can choose the wrong order."], "caution": "Some of these results are doubtful; see the notes after them.", "values": {"log_moment_slope_with_log_volume": null, "hydrostatic_bulk_modulus_GPa": null}, "structure": {"cell": {"a": 4.25, "c": 10.875}, "sites": [["Sr", "2g", 0, 0.5, 0.2526], ["Mn", "1a", 0, 0, 0], ["Pt", "1c", 0.5, 0.5, 0.5], ["Pt", "1d", 0, 0, 0.5], ["Pt", "2g", 0, 0.5, 0.8643], ["Ga", "1b", 0.5, 0.5, 0], ["Ga", "2g", 0, 0.5, 0.6293]], "relaxed_in": "r²SCAN", "starting_structure": "a calculated one from the Alexandria database"}, "ground_state": {"method": "r²SCAN", "program": "dft", "energy_above_hull_meV_per_atom": 9, "magnetic_order": "antiferromagnetic"}, "notes_on_the_results": {"notes": ["Under pressure the cell's shape doesn't follow smoothly, so the numbers that follow may be far off, and don't count as results. With 2% less and more volume (steps of 0.02 in ln V), and the shape and atoms relaxed, in the same magnetic order, the pressure changes by +2.11 and −1.73 GPa, which is a bulk modulus of 96.0 GPa. Each 1% of volume changes a by 0.52% and c by −0.03%. The integral of the spin density's size, which is 0.51 μB per atom, changes by −0.53% when squeezed and by +0.44% when stretched, so d ln m/d ln V is 0.24."]}, "run_times": {"this_property": ["r²SCAN relaxation in a fixed cell, 7 runs (20 atoms, 243 k-points, spin-polarised): from 64 s (2 steps) to 2.0 min (3 steps) on 16 vCPUs, summing to 10 min."]}}